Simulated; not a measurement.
{"series": "on hydroxylated hexagonal La₂O₃(0001), with 10.0 OH per nm²: AlMe₂Cl monomer loses one Me after another, the first as it arrives from the gas", "what_changes": "the number of ligands already lost", "about": "These values are gathered from the members' own records, and the series may have further members that aren't given here. A pair of members is compared in the methods that have both. The methods disagree on it if two put it in opposite orders, each by more than any stated margin, and it's otherwise too close to tell if one is within that margin. Signs are counted likewise. A percentage is null where the mean size is within the margin. Agreement between methods doesn't show that they're right.", "quantities": [{"quantity": "the barrier from the lowest earlier minimum on the surface to the saddle, in eV", "methods_and_checks": ["Plane-wave PAW DFT on slabs in the DFT code, with no zero-point terms. A learned potential proposed the structures, r²SCAN+rVV10 converged them, and any other method is a single point on those. This sort of step missed our check against measurements. Against 4 measured apparent activation energies, of silanes with silica's OH and of water with Al–CH₃, with zero-point terms added, r²SCAN+rVV10 was off by 0.27 eV on average (31% of their mean size), and too low in 2. On the same structures the error was 0.26 eV (30%) in HSE06-D3(BJ), 0.28 eV (33%) in rev-vdW-DF2, 0.48 eV (56%) in RPBE. Of 5 differences over 0.3 eV between those cases, r²SCAN+rVV10 had the right sign in 3, and was off by 0.45 eV (55%) on average. One reference was measured in supercritical CO₂, and one is our slope through two measured rates. No barrier of a metal precursor, or on a nitride, was checked. As a rough test of energies, one molecule's ligand exchanges in r²SCAN+rVV10 released this share of a whole cycle's measured heat, which includes the film's condensation: 72% for Al₂O₃. RPBE has no dispersion term, so can put a state that dispersion binds, as it does a large adsorbed molecule, far too high. The methods' agreement is therefore also counted without it."], "members": [{"member": "0", "note": "Its own record lists a doubt.", "r²SCAN+rVV10": 0.91, "HSE06-D3(BJ)": 0.94, "rev-vdW-DF2": 0.91, "RPBE": 1.09, "ωB97M-V": 1.03}, {"member": "1", "note": "Its own record lists a doubt.", "r²SCAN+rVV10": 1.86, "HSE06-D3(BJ)": 1.91, "rev-vdW-DF2": 1.76, "RPBE": 1.66, "ωB97M-V": 2.11}], "agreement": {"margin": 0.03, "all methods but RPBE": {"on_each_member's_sign": {"agree": 2, "disagree": 0}, "on_each_pair's_order": {"agree": 1, "disagree": 0}}, "all methods": {"on_each_member's_sign": {"agree": 2, "disagree": 0}, "on_each_pair's_order": {"agree": 1, "disagree": 0}}, "HSE06-D3(BJ) against r²SCAN+rVV10": {"on_each_member's_sign": {"agree": 2, "disagree": 0}, "on_each_pair's_order": {"agree": 1, "disagree": 0}, "mean_difference": 0.04, "mean_absolute_difference_as_percent_of_the_mean_size": 2.9, "mean_absolute_difference_in_changes_between_members_as_percent_of_their_mean_size": 2.1}, "rev-vdW-DF2 against r²SCAN+rVV10": {"on_each_member's_sign": {"agree": 2, "disagree": 0}, "on_each_pair's_order": {"agree": 1, "disagree": 0}, "mean_difference": -0.05, "mean_absolute_difference_as_percent_of_the_mean_size": 3.6, "mean_absolute_difference_in_changes_between_members_as_percent_of_their_mean_size": 10.5}, "ωB97M-V against r²SCAN+rVV10": {"on_each_member's_sign": {"agree": 2, "disagree": 0}, "on_each_pair's_order": {"agree": 1, "disagree": 0}, "mean_difference": 0.185, "mean_absolute_difference_as_percent_of_the_mean_size": 13.4, "mean_absolute_difference_in_changes_between_members_as_percent_of_their_mean_size": 13.7}, "RPBE against r²SCAN+rVV10": {"on_each_member's_sign": {"agree": 2, "disagree": 0}, "on_each_pair's_order": {"agree": 1, "disagree": 0}, "mean_difference": -0.01, "mean_absolute_difference_as_percent_of_the_mean_size": 13.7, "mean_absolute_difference_in_changes_between_members_as_percent_of_their_mean_size": 40.0}}}, {"quantity": "the largest rise on the whole way from the reactants to the products, any desorption included, in eV", "methods_and_checks": ["Plane-wave PAW DFT on slabs in the DFT code, with no zero-point terms. A learned potential proposed the structures, r²SCAN+rVV10 converged them, and any other method is a single point on those. This sort of step missed our check against measurements. Against 4 measured apparent activation energies, of silanes with silica's OH and of water with Al–CH₃, with zero-point terms added, r²SCAN+rVV10 was off by 0.27 eV on average (31% of their mean size), and too low in 2. On the same structures the error was 0.26 eV (30%) in HSE06-D3(BJ), 0.28 eV (33%) in rev-vdW-DF2, 0.48 eV (56%) in RPBE. Of 5 differences over 0.3 eV between those cases, r²SCAN+rVV10 had the right sign in 3, and was off by 0.45 eV (55%) on average. One reference was measured in supercritical CO₂, and one is our slope through two measured rates. No barrier of a metal precursor, or on a nitride, was checked. As a rough test of energies, one molecule's ligand exchanges in r²SCAN+rVV10 released this share of a whole cycle's measured heat, which includes the film's condensation: 72% for Al₂O₃. RPBE has no dispersion term, so can put a state that dispersion binds, as it does a large adsorbed molecule, far too high. The methods' agreement is therefore also counted without it."], "members": [{"member": "0", "note": "Its own record lists a doubt.", "r²SCAN+rVV10": 0.91, "HSE06-D3(BJ)": 0.94, "rev-vdW-DF2": 0.91, "RPBE": 1.09, "ωB97M-V": 1.03}, {"member": "1", "note": "Its own record lists a doubt.", "r²SCAN+rVV10": 1.86, "HSE06-D3(BJ)": 1.91, "rev-vdW-DF2": 1.76, "RPBE": 1.66, "ωB97M-V": 2.11}], "agreement": {"margin": 0.03, "all methods but RPBE": {"on_each_member's_sign": {"agree": 2, "disagree": 0}, "on_each_pair's_order": {"agree": 1, "disagree": 0}}, "all methods": {"on_each_member's_sign": {"agree": 2, "disagree": 0}, "on_each_pair's_order": {"agree": 1, "disagree": 0}}, "HSE06-D3(BJ) against r²SCAN+rVV10": {"on_each_member's_sign": {"agree": 2, "disagree": 0}, "on_each_pair's_order": {"agree": 1, "disagree": 0}, "mean_difference": 0.04, "mean_absolute_difference_as_percent_of_the_mean_size": 2.9, "mean_absolute_difference_in_changes_between_members_as_percent_of_their_mean_size": 2.1}, "rev-vdW-DF2 against r²SCAN+rVV10": {"on_each_member's_sign": {"agree": 2, "disagree": 0}, "on_each_pair's_order": {"agree": 1, "disagree": 0}, "mean_difference": -0.05, "mean_absolute_difference_as_percent_of_the_mean_size": 3.6, "mean_absolute_difference_in_changes_between_members_as_percent_of_their_mean_size": 10.5}, "ωB97M-V against r²SCAN+rVV10": {"on_each_member's_sign": {"agree": 2, "disagree": 0}, "on_each_pair's_order": {"agree": 1, "disagree": 0}, "mean_difference": 0.185, "mean_absolute_difference_as_percent_of_the_mean_size": 13.4, "mean_absolute_difference_in_changes_between_members_as_percent_of_their_mean_size": 13.7}, "RPBE against r²SCAN+rVV10": {"on_each_member's_sign": {"agree": 2, "disagree": 0}, "on_each_pair's_order": {"agree": 1, "disagree": 0}, "mean_difference": -0.01, "mean_absolute_difference_as_percent_of_the_mean_size": 13.7, "mean_absolute_difference_in_changes_between_members_as_percent_of_their_mean_size": 40.0}}}, {"quantity": "the reaction energy, in eV", "methods_and_checks": ["Plane-wave PAW DFT on slabs in the DFT code, with no zero-point terms. A learned potential proposed the structures, r²SCAN+rVV10 converged them, and any other method is a single point on those. This sort of step missed our check against measurements. Against 4 measured apparent activation energies, of silanes with silica's OH and of water with Al–CH₃, with zero-point terms added, r²SCAN+rVV10 was off by 0.27 eV on average (31% of their mean size), and too low in 2. On the same structures the error was 0.26 eV (30%) in HSE06-D3(BJ), 0.28 eV (33%) in rev-vdW-DF2, 0.48 eV (56%) in RPBE. Of 5 differences over 0.3 eV between those cases, r²SCAN+rVV10 had the right sign in 3, and was off by 0.45 eV (55%) on average. One reference was measured in supercritical CO₂, and one is our slope through two measured rates. No barrier of a metal precursor, or on a nitride, was checked. As a rough test of energies, one molecule's ligand exchanges in r²SCAN+rVV10 released this share of a whole cycle's measured heat, which includes the film's condensation: 72% for Al₂O₃. RPBE has no dispersion term, so can put a state that dispersion binds, as it does a large adsorbed molecule, far too high. The methods' agreement is therefore also counted without it."], "members": [{"member": "0", "note": "Its own record lists a doubt.", "r²SCAN+rVV10": -3.73, "HSE06-D3(BJ)": -3.84, "rev-vdW-DF2": -3.45, "RPBE": -2.76, "ωB97M-V": -3.68}, {"member": "1", "note": "Its own record lists a doubt.", "r²SCAN+rVV10": -0.45, "HSE06-D3(BJ)": -0.41, "rev-vdW-DF2": -0.49, "RPBE": -0.85, "ωB97M-V": -0.36}], "agreement": {"margin": 0.03, "all methods but RPBE": {"on_each_member's_sign": {"agree": 2, "disagree": 0}, "on_each_pair's_order": {"agree": 1, "disagree": 0}}, "all methods": {"on_each_member's_sign": {"agree": 2, "disagree": 0}, "on_each_pair's_order": {"agree": 1, "disagree": 0}}, "HSE06-D3(BJ) against r²SCAN+rVV10": {"on_each_member's_sign": {"agree": 2, "disagree": 0}, "on_each_pair's_order": {"agree": 1, "disagree": 0}, "mean_difference": -0.035, "mean_absolute_difference_as_percent_of_the_mean_size": 3.6, "mean_absolute_difference_in_changes_between_members_as_percent_of_their_mean_size": 4.6}, "rev-vdW-DF2 against r²SCAN+rVV10": {"on_each_member's_sign": {"agree": 2, "disagree": 0}, "on_each_pair's_order": {"agree": 1, "disagree": 0}, "mean_difference": 0.12, "mean_absolute_difference_as_percent_of_the_mean_size": 7.7, "mean_absolute_difference_in_changes_between_members_as_percent_of_their_mean_size": 9.8}, "ωB97M-V against r²SCAN+rVV10": {"on_each_member's_sign": {"agree": 2, "disagree": 0}, "on_each_pair's_order": {"agree": 1, "disagree": 0}, "mean_difference": 0.07, "mean_absolute_difference_as_percent_of_the_mean_size": 3.3, "mean_absolute_difference_in_changes_between_members_as_percent_of_their_mean_size": 1.2}, "RPBE against r²SCAN+rVV10": {"on_each_member's_sign": {"agree": 2, "disagree": 0}, "on_each_pair's_order": {"agree": 1, "disagree": 0}, "mean_difference": 0.285, "mean_absolute_difference_as_percent_of_the_mean_size": 32.8, "mean_absolute_difference_in_changes_between_members_as_percent_of_their_mean_size": 41.8}}}]}